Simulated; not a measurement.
{"formula": "Sr3Bi2Se6", "space_group": "R-3m", "property": "refractive index and optical absorption", "method": {"name": "r²SCAN with spin–orbit coupling, by independent particles, with the shift that would give HSE06's gap without the coupling, and without excitons, local fields or phonons", "program": "dft", "known_error": "In our tests it missed 15 measured gaps of compounds of Tl, Pb or Bi by 0.4 eV on average, mostly too low, and eight refractive indices were 4% too high."}, "notes": ["Each transition is smeared by 0.1 eV, which limits how well an onset is placed.", "Local fields would lower the index and the absorption most for light polarised perpendicular to its layers. In our tests on four layered semiconductors, that index less the one within the layers was 0.2 to 0.6 too high, so a large birefringence may be half the real one, and a small one many times too small or of the wrong sign.", "The remaining notes are on the crystal's structure and ground state.", "The ground state's two gaps alone don't show whether spin–orbit coupling has inverted the bands.", "Without spin–orbit coupling, the gap in r²SCAN+rVV10 of a compound of Pb, Bi or Po can be far wider than the real one, as it is in PbTe and Bi₂Te₃.", "With spin–orbit coupling a gap in r²SCAN+rVV10 is usually too narrow, unless the bands are inverted, so it needn't be nearer the real one than the gap without."], "caution": "Some of these results are doubtful; see the notes after them.", "structure": {"cell": {"a": 4.297, "c": 61.436}, "sites": [["Sr", "3a", 0, 0, 0], ["Sr", "6c", 0, 0, 0.2734], ["Bi", "6c", 0, 0, 0.4541], ["Se", "6c", 0, 0, 0.0896], ["Se", "6c", 0, 0, 0.1888], ["Se", "6c", 0, 0, 0.3633]], "relaxed_in": "r²SCAN+rVV10", "starting_structure": "a calculated one, made by putting other elements into a structure from the Materials Project or the Crystallography Open Database and relaxing it with the learned potential PET-OMat"}, "values": {"refractive_index_at_long_wavelengths": 3.15, "electronic_permittivity": 9.93, "refractive_index_at_589_nm": 3.47, "refractive_index_at_589_nm_by_polarisation": {"across c": 3.54, "along c": 3.37}, "birefringence_at_long_wavelengths": 0.349, "birefringence_at_589_nm": 0.17, "abbe_number": null, "onset_of_direct_absorption_at_1_per_μm_eV": 0.7, "onset_above_band_gap_eV": 0.04, "onset_of_direct_absorption_at_10_per_μm_eV": 1.69, "direct_absorption_at_589_nm_per_μm": 17, "efficiency_of_an_ideal_solar_cell_0.5_μm_thick_by_direct_absorption_percent": 19.8}, "ground_state": {"method": "r²SCAN+rVV10", "program": "dft", "energy_above_hull_meV_per_atom": 32, "magnetic_order": "none"}, "notes_on_the_results": {"notes": ["Every transition is moved up by 0.26 eV, which without the coupling would make the least direct gap 1.24 eV, as in HSE06. The coupling narrows r²SCAN's least direct gap by 0.58 eV, to 0.41 eV, which the shift makes 0.66 eV. It narrows r²SCAN's band gap by 0.58 eV, and the same change turns the 1.24 eV in HSE06 into 0.66 eV.", "Some polarisation reaches 1 per μm at 0.68 eV, and at 1.08 eV all of them do, a spread of 0.40 eV. By axis, it is first reached at 0.68 eV across c and 1.08 eV along c. In between, the strongest absorption falls back to 1.8 per μm, at 0.97 eV.", "Up to 8 eV, the mean ε₂, smoothed, has peaks of 9.4 at 3.0 eV and 11 at 4.8 eV.", "Light of 589 nm lies above the direct gap, so the index there is the real part of a complex one, which we haven't tested and which can change fast with the wavelength. The mean index rises by 0.0531 from 656 to 486 nm, for an Abbe number of 46.6, which doesn't count, since the crystal absorbs at or near those wavelengths.", "Sunlight (AM1.5G) offers 61.1 mA/cm² above the band gap of 0.66 eV, of which a film 500 nm thick on a mirror, with no reflection at its front, absorbs 55.6. With only the radiative loss of a perfect absorber with that gap, a film's efficiency would be 19.8%.", "Without the coupling, by the same functional and shift, absorption would reach 1 per μm at 1.88 eV, which is 0.64 eV above its band gap of 1.24 eV; the spread between polarisations would be 0.33 eV; at 589 nm the absorption would be 2.5 per μm and the index 3.56; a film's efficiency would be 19.8%."]}, "run_times": {"this_property": ["r²SCAN single point, 2 runs (11 atoms): 8 s (49 k-points) and 15 s (169 k-points) on 4 vCPUs (AMD EPYC).", "r²SCAN single point with band energies, 2 runs (11 atoms, 100 k-points): 11 s (bands at 3 k-points) and 25 s (bands at 48 k-points) on 4 vCPUs (AMD EPYC).", "HSE06 single point with band energies (11 atoms, 49 k-points, bands at 1 k-point): 37 s on 16 vCPUs (Intel Xeon).", "r²SCAN+SOC single point with band energies (11 atoms, 49 k-points, with a search for the band edges over many further k-points): 15 s on 16 vCPUs (AMD EPYC).", "r²SCAN+SOC ground state and band symmetries (11 atoms, 6×6×6 k-mesh): 89 s on 16 vCPUs (AMD EPYC).", "r²SCAN+SOC single point with independent-particle optics (11 atoms, 121 k-points, 3,267-point k-mesh for the optics, 146 empty bands): 29 min on 32 vCPUs (AMD EPYC).", "r²SCAN single point with independent-particle optics (11 atoms, 121 k-points, 3,267-point k-mesh for the optics, 73 empty bands): 3.0 min on 16 vCPUs (AMD EPYC).", "r²SCAN single point with independent-particle optics (11 atoms, 121 k-points, 73 empty bands): 5.4 min on 4 vCPUs (AMD EPYC).", "Together these used 17 vCPU-hours."]}}